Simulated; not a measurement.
{"formula": "CuMgP2O7", "space_group": "P-1", "property": "altermagnetism and spin splitting", "method": {"name": "r²SCAN+U (U = 3 eV on Cu)", "program": "dft", "known_error": "Its classing of a given order agreed with a second analysis for all 137 antiferromagnets in our tests, so it is as sure as the calculated order and structure."}, "notes": ["The remaining notes are on the crystal's structure and ground state.", "In our tests on ten oxides and oxychlorides of divalent Cu, the gap in r²SCAN with a U missed measured ones by 0.4 eV on average, and was from 1.0 too narrow to 0.4 too wide.", "r²SCAN+U can choose the wrong magnetic order, or give one to a crystal that really has none."], "caution": "The crystal's structure or ground state is in some doubt; see the notes after the results.", "values": {"is_altermagnet": false, "largest_spin_moment_within_a_sphere_μB": 0.75}, "structure": {"cell": {"a": 5.339, "b": 6.343, "c": 7.41, "alpha": 81.46, "beta": 88.09, "gamma": 71.79}, "sites": [["Cu", "2i", 0.2275, 0.3399, 0.3178], ["Mg", "2i", 0.169, 0.8424, 0.8538], ["P", "2i", 0.2699, 0.3029, 0.8788], ["P", "2i", 0.3213, 0.8099, 0.411], ["O", "2i", 0.1008, 0.1513, 0.9283], ["O", "2i", 0.1024, 0.5484, 0.8224], ["O", "2i", 0.1478, 0.0453, 0.331], ["O", "2i", 0.2011, 0.6297, 0.3912], ["O", "2i", 0.4062, 0.2288, 0.6935], ["O", "2i", 0.4063, 0.805, 0.6082], ["O", "2i", 0.4726, 0.2809, 0.0221]], "relaxed_in": "r²SCAN+U (U = 3 eV on Cu)", "starting_structure": "a calculated one from the Materials Project"}, "ground_state": {"method": "r²SCAN+U", "program": "dft", "energy_above_hull_meV_per_atom": 0, "magnetic_order": "antiferromagnetic"}, "notes_on_the_results": {"notes": ["In the calculated order, spins are parallel out to 4.86 Å, and opposed in all of the Cu–Cu pairs at 5.07 Å and in none at 5.20 Å. The real crystal's pattern can be another.", "It isn't an altermagnet, since a translation takes one spin's atoms to the other's, which makes the two spins' bands the same at every k-point. None of the orders that were searched is one.", "The remaining notes are on the crystal's structure and ground state.", "Learned potentials relaxed some other structures of this formula and put them higher, and DFT didn't calculate them, so one may still be lower."]}}